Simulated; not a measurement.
{"material": "amorphous Al₅₅La₃₁Si₁₄ oxynitride with 16% N", "family": "silicate glasses and oxynitrides", "design": {"base": "Al", "second": "La", "second_percent": 31, "third": "Si", "third_percent": 14, "fourth": null, "fourth_percent": 0, "nitrogen": 16}, "nominal_atomic_percent": {"Al": 22.42, "La": 12.63, "N": 9.48, "O": 49.77, "Si": 5.71}, "method": "One cell of this glass, which learned potentials quenched from the melt and DFT then relaxed. One cell's values scatter about the glass's. Springs kept the hot anions from pairing. So fast a quench leaves more disorder than a real glass has, and the composition may really crystallise or unmix. VASP then calculated the cells in r²SCAN+rVV10 at one k-point, without spin. A cell counts as relaxed if no force is over 0.15 eV/Å. A learned potential proposes how the ions follow a strain or a field, and directions in which it slides are pinned. That can leave one cell's modulus a fifth too high. The moduli are Voigt's averages, an upper bound. Neighbours are counted within 1.32 times the cation's usual distance to its three nearest anions, and their means are over the cations. The mean bond length averages each kind of bond's median. The formation energy is from the elements' crystals and molecules, whose runs had their own cutoff and k-meshes, with no correction. The electrons' responses are plain r²SCAN's. The spectrum is of independent electrons on a finer mesh, with the empty bands raised by HSE06's shift. Tauc's line is fitted where α is 30,000 to 200,000 per cm, and no gap is given where it ends well below the cells' lowest transitions. The index is at 633 nm, from ε∞ in a finite field, with that spectrum's dispersion.", "check_against_measurements": {"summary": "Against measurements on dense films and bulk glasses of oxides and oxynitrides, this method's mean error, and its root-mean-square error in a change, were: density 1% low and 5% (45 cases); Young's modulus 18% low and 21% (29 cases); index 1% high and 3% (34 cases); dielectric constant κ 3% low and 37% (76 cases); Tauc gap 13% low and 23% (31 cases, and 1 with no value). Over amorphous materials of all sorts, they were 1% high and 2% for 50 bond lengths, and 1% high and 13% for 53 coordination numbers. No formation energy or thermal conductivity was compared.", "properties": {"density": {"bar": "met", "least_change_taken_as_resolved": "12%"}, "Young's modulus": {"bar": "missed, with an error in a change of 21% (23% among films), against a bar of 11% and 64% for predicting no change", "least_change_taken_as_resolved": "26%"}, "refractive index": {"bar": "missed, with an error in a change of 4.1% among films, against a bar of 3.5% and 19% for predicting no change", "least_change_taken_as_resolved": "7%"}, "dielectric constant κ": {"bar": "missed, with an error in a change of 37% (45% among films), against a bar of 15% and 90% for predicting no change", "least_change_taken_as_resolved": "57%"}, "Tauc gap": {"bar": "missed, with an error in a change of 23%, against a bar of 9% and 39% for predicting no change", "least_change_taken_as_resolved": "26%"}, "mean bond length": {"bar": "missed, with an error in a change of 2.7% among films, against a bar of 2% and 22% for predicting no change", "least_change_taken_as_resolved": "4%"}, "mean coordination number": {"bar": "missed, with an error in a change of 13% (15% among films), against a bar of 10% and 69% for predicting no change", "least_change_taken_as_resolved": "17%"}}}, "atoms_in_the_cell": {"Al": 23, "La": 13, "N": 10, "O": 51, "Si": 6}, "density_g_per_cm3": 4.301, "youngs_modulus_gpa": 101.834, "mean_coordination": 5.071, "mean_bond_length_angstrom": 2.099, "formation_energy_ev_per_atom": -3.039, "static_dielectric_constant": 14.545, "refractive_index": 1.863, "tauc_gap_ev": 5.135, "bulk_modulus_gpa": 82.951, "shear_modulus_gpa": 39.306, "electronic_dielectric_constant": 3.391, "hse06_gap_between_levels_at_gamma_ev": 4.497, "failures": [], "structure_from_the_learned_potential": {"cubic_cell_side_angstrom": 11.099, "positions_angstrom": {"Al": [[4.801, 4.358, 8.252], [1.67, 1.769, 2.303], [4.027, 3.7, 5.33], [5.144, 3.553, 0.052], [8.468, 7.016, 5.889], [6.967, 7.958, 8.37], [7.609, 4.979, 9.608], [0.013, 7.868, 1.291], [5.194, 6.406, 6.349], [4.601, 5.04, 2.777], [9.21, 8.816, 10.136], [8.18, 9.785, 1.316], [10.296, 1.298, 6.602], [4.151, 0.734, 3.943], [1.695, 1.165, 5.108], [6.405, 2.733, 3.567], [0.365, 6.448, 3.468], [10.198, 4.819, 6.1], [3.267, 7.22, 3.857], [7.211, 4.941, 4.691], [11.082, 4.85, 9.179], [1.801, 1.834, 10.549], [10.701, 10.888, 1.095]], "La": [[10.834, 9.556, 4.164], [1.963, 2.865, 7.739], [1.155, 10.5, 8.753], [1.316, 6.974, 7.066], [6.05, 7.145, 0.456], [7.194, 0.041, 9.558], [9.82, 2.502, 10.772], [5.777, 8.868, 4.148], [2.356, 5.375, 0.022], [2.986, 10.128, 1.443], [9.898, 2.692, 3.615], [4.266, 10.917, 7.36], [7.462, 2.637, 7.087]], "N": [[3.193, 5.067, 4.078], [2.369, 0.593, 3.535], [0.89, 3.462, 10.154], [6.737, 4.535, 0.089], [0.153, 4.882, 4.443], [10.069, 7.548, 2.857], [2.16, 2.96, 5.3], [7.68, 6.675, 4.26], [6.398, 4.421, 2.886], [8.478, 9.081, 8.439]], "O": [[1.07, 6.232, 9.321], [4.675, 6.777, 2.58], [6.76, 10.727, 0.831], [1.496, 7.513, 4.379], [0.287, 4.673, 7.436], [11.028, 0.825, 5.037], [10.219, 6.735, 6.274], [11.036, 1.353, 1.963], [9.347, 10.496, 10.99], [0.116, 1.341, 8.041], [4.3, 3.164, 7.03], [2.246, 0.42, 6.584], [0.677, 9.514, 1.649], [4.169, 5.882, 7.651], [10.896, 9.454, 7.012], [9.364, 4.654, 9.576], [7.168, 6.658, 9.477], [8.049, 6.176, 1.622], [4.926, 10.828, 5.15], [5.6, 1.859, 0.302], [2.674, 1.19, 9.159], [0.544, 0.527, 10.76], [8.379, 5.105, 6.144], [4.295, 7.495, 5.331], [10.575, 8.01, 10.758], [9.438, 10.413, 2.41], [1.35, 3.427, 2.698], [1.133, 6.561, 1.778], [5.595, 4.875, 5.496], [4.882, 0.24, 2.405], [7.089, 1.531, 2.552], [8.945, 0.175, 6.832], [9.834, 2.923, 6.128], [5.448, 8.82, 8.835], [6.546, 4.254, 8.404], [8.303, 1.927, 9.258], [3.909, 7.218, 10.387], [7.483, 8.552, 2.456], [4.08, 3.926, 9.781], [6.74, 7.301, 6.75], [3.622, 8.895, 3.188], [4.813, 2.406, 4.247], [7.766, 8.609, 11.075], [2.672, 1.562, 0.917], [7.651, 3.09, 4.701], [8.719, 8.891, 5.67], [4.108, 4.324, 1.262], [3.498, 9.822, 10.248], [8.868, 3.664, 1.713], [2.854, 8.614, 8.114], [6.135, 0.864, 7.798]], "Si": [[3.878, 8.496, 9.393], [6.054, 0.896, 1.5], [1.709, 4.128, 4.148], [7.532, 4.589, 1.582], [8.407, 7.209, 2.874], [9.256, 9.657, 7.021]]}}, "structure_relaxed_by_dft": {"cubic_cell_side_angstrom": 11.109, "positions_angstrom": {"Al": [[4.81, 4.352, 8.25], [1.668, 1.78, 2.313], [4.036, 3.695, 5.333], [5.15, 3.542, 0.04], [8.473, 7.019, 5.9], [6.96, 7.969, 8.378], [7.62, 4.985, 9.613], [0.014, 7.878, 1.287], [5.192, 6.401, 6.349], [4.602, 5.031, 2.778], [9.214, 8.84, 10.138], [8.171, 9.789, 1.32], [10.298, 1.301, 6.603], [4.158, 0.736, 3.95], [1.691, 1.173, 5.118], [6.416, 2.737, 3.563], [0.37, 6.46, 3.469], [10.21, 4.831, 6.12], [3.287, 7.238, 3.838], [7.221, 4.94, 4.693], [11.1, 4.848, 9.195], [1.812, 1.82, 10.572], [10.7, 10.897, 1.108]], "La": [[10.839, 9.586, 4.162], [1.976, 2.861, 7.769], [1.136, 10.508, 8.759], [1.337, 6.965, 7.078], [6.064, 7.125, 0.468], [7.185, 0.051, 9.583], [9.837, 2.488, 10.754], [5.81, 8.873, 4.184], [2.372, 5.369, 0.023], [2.966, 10.165, 1.448], [9.933, 2.727, 3.621], [4.262, 10.931, 7.361], [7.462, 2.634, 7.081]], "N": [[3.199, 5.069, 4.086], [2.369, 0.608, 3.548], [0.903, 3.458, 10.166], [6.743, 4.536, 0.086], [0.159, 4.904, 4.47], [10.077, 7.558, 2.858], [2.163, 2.968, 5.323], [7.691, 6.676, 4.264], [6.411, 4.432, 2.885], [8.475, 9.096, 8.44]], "O": [[1.094, 6.221, 9.328], [4.667, 6.765, 2.561], [6.75, 10.722, 0.838], [1.514, 7.529, 4.366], [0.3, 4.671, 7.45], [11.036, 0.835, 5.036], [10.222, 6.747, 6.31], [11.042, 1.354, 1.967], [9.342, 10.53, 11.004], [0.098, 1.343, 8.057], [4.319, 3.153, 7.031], [2.236, 0.422, 6.591], [0.665, 9.526, 1.676], [4.146, 5.859, 7.628], [10.886, 9.49, 7.011], [9.378, 4.66, 9.582], [7.18, 6.666, 9.478], [8.074, 6.172, 1.624], [4.941, 10.839, 5.155], [5.607, 1.842, 0.266], [2.678, 1.172, 9.178], [0.565, 0.502, 10.787], [8.391, 5.107, 6.145], [4.309, 7.492, 5.321], [10.607, 8.067, 10.755], [9.43, 10.421, 2.415], [1.323, 3.424, 2.734], [1.13, 6.565, 1.769], [5.603, 4.877, 5.496], [4.874, 0.258, 2.405], [7.089, 1.549, 2.525], [8.935, 0.19, 6.802], [9.848, 2.934, 6.142], [5.446, 8.842, 8.834], [6.555, 4.262, 8.405], [8.299, 1.932, 9.258], [3.934, 7.209, 10.391], [7.48, 8.554, 2.458], [4.087, 3.923, 9.78], [6.731, 7.31, 6.754], [3.666, 8.915, 3.175], [4.825, 2.406, 4.253], [7.785, 8.612, 11.091], [2.679, 1.582, 0.932], [7.669, 3.094, 4.692], [8.704, 8.897, 5.666], [4.118, 4.291, 1.27], [3.479, 9.809, 10.284], [8.881, 3.656, 1.709], [2.85, 8.618, 8.13], [6.137, 0.861, 7.814]], "Si": [[3.885, 8.503, 9.408], [6.047, 0.894, 1.49], [1.71, 4.142, 4.177], [7.54, 4.586, 1.578], [8.414, 7.215, 2.877], [9.239, 9.679, 7.016]]}}, "run_times": ["melt and quench on the learned potential PET-MAD-S 1.6 (with VASP's single points, to correct its pressure), 6 runs (98 to 103 atoms): 6,099 to 7,184 s each on 4 vCPUs (AMD EPYC).", "r²SCAN+rVV10 relaxation in VASP, 6 runs (98 to 103 atoms): 336 to 1,389 s each on 16 vCPUs (AMD EPYC, Intel Xeon).", "r²SCAN response to a field in VASP, 4 runs (98 to 103 atoms): 889 to 2,263 s each on 16 vCPUs (AMD EPYC, Intel Xeon).", "r²SCAN response to a field in VASP (again, by damped steps, as the Born charges had missed their sum rule) (103 atoms): 2,690 s on 16 vCPUs (AMD EPYC).", "r²SCAN+rVV10 force constants in VASP, 4 runs (98 to 103 atoms): 784 to 1,348 s each on 16 vCPUs (AMD EPYC, Intel Xeon).", "r²SCAN+rVV10 elastic constants in VASP, 6 runs (98 to 103 atoms): 1,404 to 2,096 s each on 16 vCPUs (AMD EPYC, Intel Xeon).", "HSE06 levels in VASP, 4 runs (98 to 103 atoms): 210 to 270 s each on 16 vCPUs (AMD EPYC, Intel Xeon).", "r²SCAN optical spectrum in VASP, 4 runs (98 to 103 atoms): 673 to 904 s each on 16 vCPUs (AMD EPYC, Intel Xeon)."]}